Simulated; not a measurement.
{"formula": "Cs2ZnZr2F12·6H2O", "space_group": "P2_1/c", "property": "spin–orbit splittings at the band edges", "method": {"name": "r²SCAN with spin–orbit coupling", "program": "dft", "known_error": "In our tests on 11 semiconductors with no atom heavier than tellurium, r²SCAN's split-off energies were typically 5% under the measured ones (in Carrier and Wei, arXiv:cond-mat/0403409), while its gaps are usually too narrow, and its spin splittings have had only one test against measurement (Sakano et al., arXiv:1205.3005)."}, "notes": ["The bands, and so the gap, were made self-consistent with spin–orbit coupling, with no atom moved.", "The crystal has an inversion, which with time reversal keeps every level twofold, so no band's spins are split.", "Coordinates of k are in the reciprocal axes of the conventional cell.", "The remaining notes are on the crystal's structure and ground state.", "The gap in r²SCAN is typically 20 to 30% too narrow, by our tests."], "values": {"r²SCAN_gap_without_the_coupling_eV": 6.13, "r²SCAN_gap_with_the_coupling_eV": 6.12, "valence_top_at": "Γ", "conduction_bottom_at": "zone-boundary point k = (0.5, 0, 0)", "valence_spin_splitting_meV": 0, "valence_spin_splitting_coefficient_α_eV_Å": 0, "conduction_spin_splitting_meV": 0, "conduction_spin_splitting_coefficient_α_eV_Å": 0}, "structure": {"cell": {"a": 6.927, "b": 10.362, "c": 13.235, "beta": 115.96}, "sites": [["Cs", "4e", 0.4186, 0.2109, 0.4295], ["Zn", "2a", 0, 0, 0], ["Zr", "4e", 0.1734, 0.0157, 0.6501], ["O", "4e", 0.0753, 0.6211, 0.6389], ["O", "4e", 0.1538, 0.6212, 0.4299], ["O", "4e", 0.2872, 0.1047, 0.083], ["H", "4e", 0.0533, 0.6857, 0.3808], ["H", "4e", 0.1071, 0.5787, 0.7102], ["H", "4e", 0.1651, 0.6987, 0.6562], ["H", "4e", 0.2093, 0.5719, 0.3852], ["H", "4e", 0.2783, 0.1733, 0.1314], ["H", "4e", 0.4212, 0.0578, 0.1256], ["F", "4e", 0.0164, 0.6126, 0.0085], ["F", "4e", 0.0898, 0.007, 0.3232], ["F", "4e", 0.1664, 0.211, 0.686], ["F", "4e", 0.3028, 0.6636, 0.1997], ["F", "4e", 0.3396, 0.0242, 0.8243], ["F", "4e", 0.4228, 0.0525, 0.6188]], "relaxed_in": "r²SCAN", "starting_structure": "a measured one from the Crystallography Open Database"}, "ground_state": {"method": "r²SCAN", "program": "dft", "energy_above_hull_meV_per_atom": 0, "magnetic_order": "none"}, "notes_on_the_results": {"notes": ["Without the coupling, neither edge is a threefold level that lies clear of the other bands, so no split-off energy is given."]}, "run_times": {"this_property": ["r²SCAN+SOC single point with band energies (70 atoms, 12 k-points, with a search for the band edges over many further k-points): 60 s on 16 vCPUs (AMD EPYC)."]}}